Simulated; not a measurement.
{"formula": "Sr2IrN", "space_group": "P4/mmm", "property": "Bader charges", "method": {"name": "r²SCAN+rVV10, with Bader's analysis of the density", "program": "our DFT code", "known_error": "In our tests on over 100 crystals, our DFT code's and VASP's mean charges of an element differed by 0.01 e in the median, and by about 0.3 e at most, in perchlorates, where our DFT code's match a calculation with all the electrons."}, "notes": ["A Bader charge is not an oxidation state: in a salt it's usually smaller, and in an alloy it also counts how the atoms share the space.", "Our own script averages the atoms' charges, and gives any maximum of the density on a bond between two like atoms of a non-metal or metalloid to those atoms.", "Electrons between the atoms, as in an electride, count as an atom's unless the density has a maximum there.", "The values leave out spin–orbit coupling."], "values": {"mean_charges_e": {"Sr": 1.2, "Ir": -0.9, "N": -1.37}, "mean_basin_volumes_Å3": {"Sr": 25.8, "Ir": 40.0, "N": 12.3}, "electrons_outside_the_atoms_per_formula_unit": 0.13}, "structure": {"cell": {"a": 5.35, "c": 3.761}, "sites": [["Sr", "2e", 0, 0.5, 0.5], ["Ir", "1a", 0, 0, 0], ["N", "1b", 0, 0, 0.5]], "relaxed_in": "r²SCAN+rVV10", "starting_structure": "a calculated one from the Alexandria database"}, "ground_state": {"method": "r²SCAN+rVV10", "program": "our DFT code", "energy_above_hull_meV_per_atom": 7, "magnetic_order": "none"}, "notes_on_the_results": {"notes": ["The density has maxima away from the nuclei, whose 0.13 electrons per formula unit belong to no atom.", "The basins leave out 4% of the cell, where the density is under 0.001 electrons per bohr³ or belongs to no atom."]}, "run_times": {"this_property": ["Our DFT code, r²SCAN+rVV10 single point with Bader charges (4 atoms, 1,944 k-points): 19 s on 4 vCPUs (AMD EPYC)."]}}